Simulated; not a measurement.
{"material": "amorphous HfSiO₄ on Si₃Ge", "family": "amorphous insulators on silicon, germanium and other cubic channels", "design": {"channel": "Si3Ge", "host": "Si", "guest": "Hf", "share": 0.5, "nitrogen": 0}, "what": "band alignment of amorphous HfSiO₄ and Si₃Ge(001), as the mean of 10 stacks", "method": "A stack is periodic, with two abrupt interfaces on Si₃Ge(001), and has no native oxide, interlayer, hydrogen or fixed charge. The insulator has just enough extra anions to take the electrons of the faces' cut bonds. The channel is an unstrained, ordered cell of eight atoms, and not a random alloy. The insulator was melted and quenched between the faces by the learned potential PET-MAD, with every mass set to 25 u, under restraints that keep the channel whole, its back bonds free of anions, the anions apart and the film unpolarised. Then r²SCAN relaxed it for up to about eight steps at one k-point, with the channel's inner planes held, and lined up the two sides by the potentials at their atoms. The insulator's edges are medians over 6 cells of the glass alone, which PET-MAD quenched and r²SCAN relaxed. They are from PBE0 with 1/ε∞ of exact exchange, in one snapshot of PET-MAD's zero-point and 300 K vibrations. The channel's edges are HSE06's at r²SCAN's lattice, with the valence edge raised as spin–orbit coupling raises r²SCAN's. The code is our DFT code, but for the channel's lattice and spin–orbit shift and the glass's ε∞, which are VASP's. The optical permittivity is from r²SCAN in VASP.", "check_against_measurements": {"summary": "This method failed its check, against internal photoemission from one group on 12 channels and photoemission from seven groups on silicon. Between channels, a change in the insulator's conduction edge over the channel's valence edge was 0.68 eV off (root mean square), where 0.5 was allowed and predicting no change gives 0.70. A change of insulator was 0.69 eV off for electrons, against 0.64, and 0.87 for holes, against 0.92. Without silica, both were about twice as far off as predicting no change. Against internal photoemission, the conduction edges of insulators other than silica lay 0.5 eV too low on silicon, on average, and 0.5 eV too high on germanium. Barriers for holes were 0.7 eV too high on average, and Al₂O₃'s and HfO₂'s on silicon 0.9 to 2.3 eV too high. Nine of the alloy channels weren't compared, SiGe among them. The channel's gap, which the barrier for electrons subtracts, is unchecked, as are the density, the permittivity and the bonds.", "properties": {}}, "caveats": ["The potential feels no long-range field, and it sets where the ions near the interface end up, and so the interface's dipole. Melting eight pairs again in r²SCAN moved their mean barriers by up to 0.7 eV, and the standard errors leave that out.", "A stack has a gap if r²SCAN gives it over 0.3 eV at its one k-point. The others are averaged in, and the mean is unsound if they are the majority.", "By our own rule, a cell is partly crystallised if its cations' strongest Bragg peak is over half a perfect crystal's. Glassy ones have 0.15 to 0.4 of it, and some lie between.", "The hybrid's gaps of these glasses can miss those of real films by about 2 eV either way. Silica's is 9.9 eV against a measured 8.9 (Afanas'ev and Stesmans, 2000)."], "against_photoemission": "This very pair wasn't compared. In the check's Si₀.₆Hf₀.₄O₂ on Si, the insulator's conduction edge over the channel's valence edge is 0.28 eV above one group's measured value, and the barrier for holes is 1.22 eV above one group's measured value. This design may miss by another amount.", "percent_of_stacks_with_a_gap": 80.0, "channel_gap_ev": 0.915, "values": {"electron_barrier_ev": 2.419, "hole_barrier_ev": 4.226, "insulator_gap_ev": 7.56, "density_g_cm3": 5.17, "optical_permittivity": 2.932}, "standard_errors_of_sampling": {"electron_barrier_ev": 0.206, "hole_barrier_ev": 0.164, "insulator_gap_ev": 0.157, "density_g_cm3": 0.079, "optical_permittivity": 0.036}, "standard_deviation_between_stacks_ev": 0.485, "with_the_glass_edges_from": {"r2scan": {"electron_barrier_ev": 1.493, "hole_barrier_ev": 2.643}, "hse06": {"electron_barrier_ev": 1.859, "hole_barrier_ev": 3.406}, "dielectric_dependent_pbe0_at_rest": {"electron_barrier_ev": 2.516, "hole_barrier_ev": 4.366}}, "partly_crystallised_but_counted_with_the_rest": {"stacks": "0 of 10", "cells_of_the_glass": "0 of 6"}, "definitions": "The barrier for holes is the channel's valence edge less the insulator's, and that for electrons is the insulator's conduction edge less the channel's. By our own rule, the glass's valence edge passes over one filled level for every 20 anions, which in oxides usually puts it 0.2 to 0.7 eV under the highest, and with nitrogen can put it further. Its conduction edge passes over up to as many empty levels that are spread over fewer than ten atoms.", "run_times": ["r²SCAN and HSE06 on the channel's crystal in our DFT code (8 atoms): 120 s on 16 vCPUs (Intel Xeon).", "melt, quench and vibrations of the glass with PET-MAD, 6 runs (108 atoms): 848 to 2,033 s each on 4 vCPUs (AMD EPYC, Intel Xeon).", "r²SCAN relaxation of the glass in our DFT code, 6 runs (108 atoms): 125 to 521 s each on 16 vCPUs (AMD EPYC, Intel Xeon).", "levels of the glass in our DFT code, once with HSE06 and twice with dielectric-dependent PBE0, 6 runs (108 atoms): 339 to 556 s each on 16 vCPUs (AMD EPYC).", "melt and quench of the insulator on the channel with PET-MAD, 10 runs (224 atoms): 1,033 to 1,814 s each on 16 vCPUs (AMD EPYC).", "r²SCAN relaxation of the stack in our DFT code, 10 runs (224 atoms): 149 to 433 s each on 16 vCPUs (AMD EPYC, Intel Xeon)."]}